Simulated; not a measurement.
{"formula": "GeSbF5", "space_group": "P1", "property": "Pockels effect", "method": {"name": "r²SCAN perturbation theory for χ⁽²⁾, the Raman tensors and the Born charges, and r²SCAN+rVV10 finite displacements for the vibrations at Γ, in a clamped cell at 0 K and at low optical frequency", "program": "The DFT code, with our own scripts for combining those by Veithen, Gonze and Ghosez's formula", "known_error": "In our tests on ten bulk crystals with gaps over 1.5 eV in r²SCAN, a main entry was typically 16% from the measured one and 0.6 to 1.3 times it, but three or four times off against films of AlN and GaN, and other entries were rougher."}, "notes": ["r is in Voigt's notation, with x along a and y in the plane of a and b. Symmetry gives the entries that aren't listed, and all change sign in the inverted crystal.", "Each largest value is over all polarisations of the light and directions of the field. The field's sense, which isn't given, is the one that makes r positive, and its parts' signs follow that.", "A field E changes the refractive index n by −n³rE/2.", "The electrons' and the ions' parts are given for the six largest entries only.", "The values leave out spin–orbit coupling.", "The remaining notes are on the crystal's structure and ground state.", "The gap of a halide in r²SCAN+rVV10 is typically 25 to 35% too narrow, by our tests.", "With spin–orbit coupling a gap in r²SCAN+rVV10 is usually too narrow, so it needn't be nearer the real one than the gap without."], "caution": "The crystal's structure or ground state is in some doubt; see the notes after the results.", "values": {"largest_r_pm_per_V": 9.27, "largest_n3r_pm_per_V": 42.6, "largest_n3r_over_the_permittivity_along_the_field_pm_per_V": 5.32, "of_the_largest_r": {"light_polarised": "at θ = 64° from z and φ = 139° from x", "field": "at θ = 89° from z and φ = 131° from x", "electrons_part_pm_per_V": 0.91, "ions_part_pm_per_V": 8.36, "clamped_permittivity_along_the_field": 13.6, "vibrations_that_give_most": [{"frequency_cm-1": 90, "part_pm_per_V": 2.26, "kinetic_energy": "62% on F, 24% on Sb and 14% on Ge"}, {"frequency_cm-1": 506, "part_pm_per_V": 1.54, "kinetic_energy": "84% on F and 13% on Ge"}, {"frequency_cm-1": 149, "part_pm_per_V": 1.24, "kinetic_energy": "68% on F, 20% on Sb and 12% on Ge"}]}, "of_the_largest_n3r_over_the_permittivity": {"light_polarised": "at θ = 62° from z and φ = 148° from x", "field": "at θ = 47° from z and φ = 153° from x", "refractive_index": 1.655, "r_pm_per_V": 6.63, "electrons_part_pm_per_V": 0.92, "ions_part_pm_per_V": 5.71, "clamped_permittivity_along_the_field": 5.62, "vibrations_that_give_most": [{"frequency_cm-1": 506, "part_pm_per_V": 2.38, "kinetic_energy": "84% on F and 13% on Ge"}]}, "r_pm_per_V": {"r42": -6.36, "r51": -5.96, "r33": -5.38, "r12": -3.8, "r31": -2.86, "r62": 2.53, "r11": 2.1, "r61": -1.82, "r22": -1.48, "r32": 1.43, "r53": -1.17, "r21": 1.11, "r13": -1.1, "r43": 0.99, "r41": 0.52, "r52": -0.5, "r23": 0.31, "r63": -0.14}, "electrons_parts_pm_per_V": {"r42": -0.26, "r51": -0.58, "r33": -0.4, "r12": -0.35, "r31": -0.21, "r62": 0.28}, "ions_parts_pm_per_V": {"r42": -6.1, "r51": -5.38, "r33": -4.99, "r12": -3.45, "r31": -2.65, "r62": 2.25}, "refractive_indices_for_light_polarised": {"at θ = 22° from z and φ = 177° from x": 1.616, "at θ = 72° from z and φ = −40° from x": 1.702, "at θ = 77° from z and φ = 54° from x": 1.71}}, "structure": {"cell": {"a": 6.023, "b": 7.17, "c": 6.193, "alpha": 108.65, "beta": 95.47, "gamma": 114.74}, "sites": [["Ge", "1a", 0, 0, 0], ["Ge", "1a", 0.4404, 0.9417, 0.5485], ["Sb", "1a", 0.1802, 0.4368, 0.7548], ["Sb", "1a", 0.7216, 0.5239, 0.2638], ["F", "1a", 0.0807, 0.7967, 0.8109], ["F", "1a", 0.0995, 0.7778, 0.3207], ["F", "1a", 0.2881, 0.2669, 0.5216], ["F", "1a", 0.3529, 0.2298, 0.067], ["F", "1a", 0.3788, 0.6653, 0.6039], ["F", "1a", 0.5446, 0.8236, 0.2991], ["F", "1a", 0.6603, 0.5635, -0.0304], ["F", "1a", 0.8514, 0.3367, 0.0856], ["F", "1a", 0.875, 0.3357, 0.5156], ["F", "1a", 0.953, 0.0806, 0.7327]], "relaxed_in": "r²SCAN+rVV10", "starting_structure": "a calculated one from the Alexandria database"}, "ground_state": {"method": "r²SCAN+rVV10", "program": "dft", "energy_above_hull_meV_per_atom": 35, "magnetic_order": "none"}, "notes_on_the_results": {"notes": ["The electrons' response keeps r²SCAN's own gap, which is about 4.9 eV on its k-mesh, though a mesh can miss the band edges. The cell is clamped, as above its acoustic resonances, so the part that a piezoelectric strain adds is left out.", "The product n³r is largest for about the same light and field as r.", "The remaining notes are on the crystal's structure and ground state.", "The crystal's relaxation moved far from the starting structure."]}, "run_times": {"this_property": ["r²SCAN DFPT Raman tensors and χ⁽²⁾ with their ground state (14 atoms, 3×3×3 k-mesh, further k-points of its own for the field's response): 84 s on 16 vCPUs (AMD EPYC).", "r²SCAN+rVV10 finite-difference Γ-point phonons with their ground state (14 atoms, 48 k-points): 3.0 min on 16 vCPUs (AMD EPYC).", "r²SCAN DFPT permittivity and Born charges with their ground state (14 atoms, 48 k-points, further k-points of its own for the field's response): 14 s on 16 vCPUs (AMD EPYC).", "Together these used 74 vCPU-minutes."]}}